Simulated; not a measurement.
{"formula": "C9H9NO4", "space_group": "P-1", "property": "effective masses", "method": {"name": "r²SCAN+rVV10 without spin–orbit coupling or phonons, as the bare bands' conductivity masses, averaged over each edge's carriers at 300 K", "program": "The DFT code and BoltzTraP2 26.3.1"}, "notes": ["A carrier's mass is the harmonic mean over directions.", "The distance to the next band is the least at one k-point, among the states within 0.1 eV of the edge.", "A density-of-states mass gives the effective density of states at 300 K, and can lie under the conductivity mass where a band isn't parabolic.", "Values are capped at 50 mₑ. A heavier mass is only rough, and the interpolation's noise can make it far too light.", "Coordinates of k are in the reciprocal axes of the conventional cell.", "The remaining notes are on the crystal's structure and ground state.", "In a crystal of molecules, the gap in r²SCAN+rVV10 was typically 35 to 45% narrower than by G₀W₀ in our tests."], "structure": {"cell": {"a": 6.945, "b": 8.096, "c": 8.408, "alpha": 75.65, "beta": 76.07, "gamma": 67.55}, "sites": [["C", "2i", 0.1073, 0.3609, 0.248], ["C", "2i", 0.183, 0.179, 0.3562], ["C", "2i", 0.1929, 0.1709, 0.5216], ["C", "2i", 0.2277, 0.0288, 0.1146], ["C", "2i", 0.2457, 0.0193, 0.291], ["C", "2i", 0.2558, 0.0065, 0.6288], ["C", "2i", 0.2836, 0.4193, 0.1372], ["C", "2i", 0.3085, 0.8571, 0.4031], ["C", "2i", 0.3101, 0.8468, 0.5701], ["H", "2i", 0.0025, 0.3652, 0.1671], ["H", "2i", 0.0144, 0.4653, 0.3238], ["H", "2i", 0.064, 0.1024, 0.0953], ["H", "2i", 0.1502, 0.2966, 0.5666], ["H", "2i", 0.2663, 0.0021, 0.7563], ["H", "2i", 0.2768, 0.8957, 0.0812], ["H", "2i", 0.3235, 0.1033, 0.0277], ["H", "2i", 0.3466, 0.6175, 0.9864], ["H", "2i", 0.3624, 0.7154, 0.6483], ["O", "2i", 0.2195, 0.5873, 0.0573], ["O", "2i", 0.3054, 0.5681, 0.4266], ["O", "2i", 0.4688, 0.319, 0.1228], ["O", "2i", 0.4733, 0.3429, 0.7726], ["N", "2i", 0.3844, 0.6827, 0.3474]], "relaxed_in": "r²SCAN+rVV10", "starting_structure": "a measured one from the Crystallography Open Database"}, "values": {"electron_mass_mₑ": 41, "electron_masses_by_direction_mₑ": {"at 15° from [011]": 27, "at 27° from the normal to the bc plane": 47, "at 20° from [10−1]": "over 50"}, "electron_density_of_states_mass_mₑ": 20, "effective_density_of_conduction_states_at_300_K_per_cm3": 2.2e+21, "conduction_bottom_at": "near k = (0.3, 0.29, 0.43)", "distance_to_the_next_conduction_band_eV": 0.01, "hole_mass_mₑ": 3.8, "hole_masses_by_direction_mₑ": {"along a": 1.3, "at 7° from [01−1]": 26, "at 10° from [1−1−1]": "over 50"}, "hole_density_of_states_mass_mₑ": 6.2, "effective_density_of_valence_states_at_300_K_per_cm3": 3.9e+20, "valence_top_at": "zone-boundary point k = (0, 0, 0.5)", "distance_to_the_next_valence_band_eV": 0.2}, "ground_state": {"method": "r²SCAN+rVV10", "program": "dft", "energy_above_hull_meV_per_atom": 322, "magnetic_order": "none"}, "notes_on_the_results": {"notes": ["Electrons, whose edge lies at a point near k = (0.3, 0.29, 0.43): 26.6 mₑ at 15° from [011], 46.8 at 27° from the normal to the bc plane and 69 at 20° from [10−1], with a harmonic mean of 40.9. Their density-of-states mass, with all bands and valleys, is 19.6 mₑ. At the edge's own wavevector, the next band lies 0.07 eV higher. Among the states within 0.1 eV of the edge, that vertical distance falls to about 0.01 eV.", "Holes, whose edge lies at the zone-boundary point k = (0, 0, 0.5): 1.34 mₑ along a, 26.5 at 7° from [01−1] and 74 at 10° from [1−1−1], with a harmonic mean of 3.77. Their density-of-states mass, with all bands and valleys, is 6.23 mₑ. At the edge's own wavevector, the next band lies 0.27 eV lower. Among the states within 0.1 eV of the edge, that vertical distance falls to about 0.20 eV.", "The remaining notes are on the crystal's structure and ground state.", "Its volume ends 8% smaller than in the measured structure from which it began. The calculation leaves out thermal and zero-point expansion."], "on_the_method": {"known_error": "We have no test on crystals of molecules or on bands as narrow as its electrons' and holes', whose masses depend strongly on the functional, and whose real carriers often hop as small polarons."}}, "run_times": {"this_property": ["r²SCAN+rVV10 single point with band energies, 5 runs (46 atoms, 24 k-points): from 7 s (bands at 1 k-point) to 67 s (bands at 320 k-points) on 16 vCPUs, summing to 2.7 min.", "BoltzTraP2, band interpolation and Boltzmann transport (46 atoms, 4 bands, 327 irreducible k-points): 2 s on 4 vCPUs (AMD EPYC).", "Together these used 43 vCPU-minutes."]}}